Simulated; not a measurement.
{"material": "Pm-3m TmIn₃(110) on Pm-3m Cu₃Au(110)", "family": "joints between two conductors", "design": {"substrate": "Cu3Au", "film": "TmIn3", "fit": 1}, "method": "One abrupt interface between two stoichiometric slabs in vacuum, at 0 K, with the film strained to the substrate. Indices are on the axes of each space group's standard setting. Each crystal was relaxed beforehand in r²SCAN+rVV10 in VASP. The learned potential PET-MAD ranked its faces and endings, and with D3 chose the arrangement, and but for magnetic metals and some other magnets set the film's thinning and inner displacements and each slab's far face, which DFT holds as they are. r²SCAN+rVV10 in our DFT code (PAW, 480 eV, dipole correction) relaxed up to 6 Å on each side of the interface, and the same atoms of each slab alone, for up to three pairs of endings. The values are those of the pair with the highest work of separation less the cost of its two cuts, which is the potential's less what the bare slabs gain in DFT.", "check_against_measurements": {"summary": "The works were compared with published values for 30 pairs. The 6 pairs of solid elements, whose values rest on estimated surface energies, were 0.27 J/m² off (root mean square), but the 24 of a metal on a carbide, nitride or boride, mostly measured as liquid drops and then raised by 28% (the median by which the solid metals' calculated surface energies exceed their liquids' measured surface tensions), were 1.3 J/m² too high on average, and their differences hardly beat predicting none (1.15 against 1.26 J/m²). The work functions of 41 faces, nearly all of elements, were 0.31 eV off, and 0.11 eV too low on average. Works between other compounds, and the distance, are unchecked. About a fifth of the library was added after this comparison: most of its magnets, ordered alloys and semimetals, every crystal of over 24 atoms, and those with Pr, Nd or a noble gas.", "properties": {"work of separation": {"bar": "missed, with an error in a change of 1.18 J/m², against a bar of 0.45 and 1.44 for predicting no change", "least_change_taken_as_resolved": "1.45 J/m²"}, "contact potential": {"bar": "missed, with an error in a change of 0.41 eV, against a bar of 0.30 and 0.82 for predicting no change", "least_change_taken_as_resolved": "0.45 eV"}}}, "known_limit": "Where our DFT code holds a lanthanide's 4f shell in the core, it uses pslibrary's PAW files with an added f projector. That projector was set by agreement with VASP, so a repeat in VASP isn't wholly independent.", "warnings": ["The 4f electrons of Tm are held in the core, as for a trivalent atom, by pslibrary's PAW files with an added f projector that was set by agreement with VASP.", "Nothing tests how far the two crystals would react in time, or whether this interface could be grown. Other faces, endings or oxygen contents can give very different values."], "substrate": {"formula": "Cu3Au", "space_group": "Pm-3m", "lattice_lengths_A": [3.726, 3.726, 3.726], "face": "(110)", "cells_in_the_ending": 1, "outer_planes_before_relaxing": "CuAu, Cu₂ at 1.3 Å, CuAu at 2.6 Å", "on_the_relaxed_bare_face": "each element's outermost atom lies at a depth of 0.0 Å for Au and 0.1 Å for Cu", "bare_work_function_eV": 4.79}, "film": {"formula": "TmIn3", "space_group": "Pm-3m", "lattice_lengths_A": [4.554, 4.554, 4.554], "face": "(110)", "cells_in_the_ending": 1, "outer_planes_before_relaxing": "TmIn, In₂ at 1.6 Å", "on_the_relaxed_bare_face": "each element's outermost atom lies at a depth of 0.0 Å for In and 0.3 Å for Tm", "note": "The lattice lengths are the unstrained crystal's, and the bare levels the strained film's.", "bare_work_function_eV": 3.63}, "fit": "2 cells of TmIn₃(110) on 3 of Cu₃Au(110), with [1-10] along [1-11], in 58.9 Å² and 92 atoms; the film is strained by +0.2% and +0.2% in the plane and +0.1% along its normal", "values": {"work_of_separation_J_per_m2": 2.5, "shortest_distance_across_A": 2.59, "contact_potential_eV": -1.16}, "standard_errors": {"work_of_separation_J_per_m2": 0.07, "contact_potential_eV": 0.15, "shortest_distance_across_A": 0.03}, "definitions": {"work_of_separation_J_per_m2": "The energy to part the interface into two relaxed slabs, with the film still strained.", "shortest_distance_across_A": "The shortest distance between an atom of the substrate and one of the film.", "contact_potential_eV": "The film's work function less the substrate's, on the bare faces that join.", "standard_errors": "Rough allowances for tied endings, a field in a slab, charge in r²SCAN's bands or a semimetal's gap on the k-mesh. They aren't statistical, and leave out the method's own error."}, "search": ["the learned potential PET-MAD, with D3's dispersion, relaxed 32 placings of 4 pairs of endings, and has a work of separation of 2.52 J/m² for this one", "Cu₃Au ends, before relaxing and in one cell of its face, in CuAu, Cu₂ at 1.3 Å, CuAu at 2.6 Å", "TmIn₃ ends, before relaxing and in one cell of its face, in TmIn, In₂ at 1.6 Å", "the potential has no spin, and was given Y in place of Tm"], "other_endings": ["in the same DFT with Cu₃Au ending in Cu₂, CuAu at 1.3 Å, Cu₂ at 2.6 Å, which ranks 0.14 J/m² behind: contact potential −0.86 eV and work of separation 2.37 J/m², with a bare work function of 4.49 eV for Cu₃Au and In–Cu nearest across (its joined cell's furthest atom, of In, moved 0.30 Å)", "in the same DFT with Cu₃Au ending in Cu₂, CuAu at 1.3 Å, Cu₂ at 2.6 Å and TmIn₃ ending in In₂, TmIn at 1.6 Å, which ranks 0.42 J/m² behind: contact potential −0.41 eV and work of separation 2.07 J/m², with a bare work function of 4.49 eV for Cu₃Au, a bare work function of 4.07 eV for TmIn₃ and In–Cu nearest across (its joined cell's furthest atom, of In, moved 0.38 Å)", "another pair of endings ties with the first, in this ranking or in the potential's alone, so its values could have come first"], "bonding": "shortest distance across 2.59 Å (In–Cu, the film's atom first); contacts within 1.17 times their covalent radii and 0.7 Å of both atoms' shortest: In–Cu 3.4 per nm² at 2.59 Å, In–Au 3.4 per nm² at 2.67 Å, Tm–Au 6.8 per nm² at 2.88–2.95 Å, Tm–Cu 10.2 per nm² at 2.96–3.15 Å", "structure": {"cell_A": [[3.726, 5.269, 0.0], [-7.452, 5.269, 0.0], [0.0, 0.0, 38.4]], "symbols": "Cu Cu Cu Au Cu Cu Cu Au Cu Cu Cu Au Cu Cu Cu Au Cu Cu Cu Au Cu Cu Cu Au Cu Cu Cu Au Cu Cu Cu Au Cu Cu Cu Au Cu Cu Cu Au Cu Cu Cu Au Cu Cu Cu Au Cu Cu Cu Au Cu Cu Cu Au Cu Cu Cu Au In In Tm In In In Tm In In In Tm In In In Tm In In In Tm In In In Tm In In In Tm In In In Tm In", "substrate_atoms": 60, "positions_from_the_learned_potential_A": [[-1.86, 9.12, 6.7], [-1.86, 6.69, 6.7], [-3.73, 7.9, 7.78], [-3.73, 5.27, 7.73], [-1.86, 6.57, 9.16], [-5.59, 3.97, 9.16], [-3.73, 5.27, 10.42], [-3.72, 7.9, 10.44], [-5.59, 3.95, 11.74], [-1.86, 6.59, 11.74], [-3.73, 7.9, 13.06], [-3.73, 5.27, 13.06], [-1.85, 6.59, 14.36], [-5.58, 3.95, 14.36], [-3.74, 5.27, 15.69], [-3.72, 7.9, 15.64], [-1.86, 9.21, 16.98], [-1.87, 6.59, 17.01], [-3.74, 7.91, 18.25], [-3.79, 5.33, 18.32], [1.86, 3.85, 6.7], [-5.59, 6.69, 6.7], [-0.0, 2.63, 7.78], [-3.73, 10.54, 7.73], [-5.59, 6.57, 9.16], [1.86, 3.97, 9.16], [3.72, 5.27, 10.42], [0.0, 2.63, 10.44], [1.86, 3.95, 11.74], [-5.59, 6.59, 11.74], [-0.0, 2.63, 13.06], [0.0, 0.0, 13.06], [-5.6, 6.59, 14.36], [1.86, 3.96, 14.36], [-7.45, 5.27, 15.69], [-0.02, 2.64, 15.67], [1.87, 3.96, 17.01], [-5.6, 6.6, 16.98], [0.01, 2.66, 18.23], [-3.66, 10.48, 18.33], [-1.86, 3.85, 6.7], [-1.86, 1.42, 6.7], [-0.0, 7.9, 7.78], [0.0, 5.27, 7.73], [1.86, 6.57, 9.16], [-1.86, 3.97, 9.16], [-0.0, 5.27, 10.42], [-3.72, 2.63, 10.44], [-1.86, 3.95, 11.74], [-1.86, 1.32, 11.74], [-3.73, 2.63, 13.06], [0.0, 5.27, 13.06], [1.86, 6.58, 14.37], [-1.86, 3.97, 14.37], [-0.01, 5.27, 15.7], [-3.7, 2.63, 15.67], [-1.88, 3.99, 17.02], [1.88, 6.55, 17.02], [-0.01, 7.89, 18.24], [-0.0, 5.27, 18.36], [-2.84, 9.18, 31.7], [-4.62, 6.66, 31.7], [-3.73, 3.96, 30.02], [-1.86, 6.6, 30.31], [-4.63, 6.64, 28.48], [-2.82, 9.21, 28.48], [-1.86, 6.6, 26.82], [-3.72, 3.97, 26.82], [-2.8, 9.23, 25.19], [-4.66, 6.61, 25.18], [-3.74, 3.97, 23.62], [-1.92, 6.64, 23.56], [-4.67, 6.57, 21.79], [-2.79, 9.25, 21.81], [-1.87, 6.6, 20.21], [-3.62, 3.82, 20.53], [0.89, 6.55, 31.7], [-0.9, 4.02, 31.7], [-0.0, 1.33, 30.02], [1.86, 3.97, 30.31], [-0.91, 4.0, 28.48], [0.91, 6.57, 28.48], [1.86, 3.97, 26.82], [0.0, 1.34, 26.82], [0.92, 6.58, 25.17], [-0.92, 3.99, 25.17], [0.01, 1.32, 23.62], [1.91, 3.93, 23.56], [-0.92, 4.04, 21.94], [0.9, 6.52, 21.95], [1.86, 3.96, 20.22], [-0.12, 1.46, 20.52]], "relaxed_positions_A": [[-1.86, 9.12, 6.7], [-1.86, 6.69, 6.7], [-3.73, 7.9, 7.78], [-3.73, 5.27, 7.73], [-1.86, 6.57, 9.16], [-5.59, 3.97, 9.16], [-3.73, 5.27, 10.42], [-3.72, 7.9, 10.44], [-5.59, 3.95, 11.74], [-1.86, 6.59, 11.74], [-3.73, 7.9, 13.06], [-3.73, 5.27, 13.06], [-1.86, 6.58, 14.37], [-5.58, 3.95, 14.36], [-3.73, 5.27, 15.67], [-3.73, 7.91, 15.65], [-1.86, 9.22, 16.97], [-1.86, 6.6, 17.02], [-3.73, 7.91, 18.28], [-3.76, 5.33, 18.29], [1.86, 3.85, 6.7], [-5.59, 6.69, 6.7], [-0.0, 2.63, 7.78], [-3.73, 10.54, 7.73], [-5.59, 6.57, 9.16], [1.86, 3.97, 9.16], [3.72, 5.27, 10.42], [0.0, 2.63, 10.44], [1.86, 3.95, 11.74], [-5.59, 6.59, 11.74], [0.0, 2.63, 13.06], [0.0, 0.0, 13.06], [-5.6, 6.59, 14.36], [1.86, 3.96, 14.37], [-7.44, 5.27, 15.67], [-0.01, 2.64, 15.66], [1.86, 3.94, 17.01], [-5.59, 6.59, 16.97], [0.01, 2.65, 18.23], [-3.69, 10.49, 18.29], [-1.86, 3.85, 6.7], [-1.86, 1.42, 6.7], [-0.0, 7.9, 7.78], [0.0, 5.27, 7.73], [1.86, 6.57, 9.16], [-1.86, 3.97, 9.16], [-0.0, 5.27, 10.42], [-3.72, 2.63, 10.44], [-1.86, 3.95, 11.74], [-1.86, 1.32, 11.74], [-3.73, 2.63, 13.06], [0.0, 5.27, 13.06], [1.86, 6.58, 14.37], [-1.87, 3.96, 14.37], [-0.0, 5.27, 15.7], [-3.71, 2.63, 15.66], [-1.86, 3.98, 17.01], [1.86, 6.57, 17.01], [-0.01, 7.89, 18.23], [-0.0, 5.27, 18.4], [-2.84, 9.18, 31.59], [-4.62, 6.65, 31.59], [-3.73, 3.96, 29.91], [-1.87, 6.6, 30.2], [-4.64, 6.63, 28.37], [-2.82, 9.2, 28.37], [-1.86, 6.6, 26.7], [-3.73, 3.96, 26.7], [-2.8, 9.23, 25.08], [-4.66, 6.6, 25.08], [-3.74, 3.97, 23.55], [-1.89, 6.62, 23.47], [-4.65, 6.6, 21.77], [-2.81, 9.23, 21.78], [-1.87, 6.58, 20.17], [-3.68, 3.85, 20.51], [0.89, 6.54, 31.59], [-0.9, 4.02, 31.59], [-0.01, 1.32, 29.91], [1.86, 3.96, 30.2], [-0.91, 3.99, 28.37], [0.9, 6.56, 28.37], [1.86, 3.96, 26.7], [-0.0, 1.33, 26.7], [0.92, 6.59, 25.07], [-0.93, 3.97, 25.07], [0.01, 1.32, 23.55], [1.89, 3.94, 23.47], [-0.92, 4.02, 21.88], [0.91, 6.54, 21.88], [1.86, 3.97, 20.17], [-0.05, 1.44, 20.51]], "largest_force_eV_per_A": 0.025}, "run_times": ["structure search with the learned potential PET-MAD and D3 (92 atoms): 149 s on 16 vCPUs (AMD EPYC).", "r²SCAN+rVV10 relaxation of a slab in our DFT code, 7 runs (32 to 92 atoms): 32 to 411 s each on 16 vCPUs (AMD EPYC).", "r²SCAN+rVV10 single point of a slab in our DFT code, 7 runs (32 to 92 atoms): 27 to 383 s each on 16 vCPUs (AMD EPYC)."]}